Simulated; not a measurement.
{"formula": "Fe10O11", "space_group": "P-1", "property": "vacancy", "of": {"defect": "Fe vacancy", "charge": 0}, "method": {"name": "r²SCAN+U (U = 2.5 eV on Fe) supercell, relaxed in a fixed cell", "program": "dft", "known_error": ""}, "notes": ["Only the neutral defect was calculated, though in a crystal with a gap a charged one may cost less.", "An element's sites are numbered in the order in which the structure lists them.", "The remaining notes are on the crystal's structure and ground state.", "In our tests on oxides, the gap in r²SCAN with a U missed measured ones by 0.5 eV on average, and was about as often too wide as too narrow.", "r²SCAN+U can choose the wrong magnetic order, or give one to a crystal that really has none."], "caution": "Some of these results are doubtful; see the notes after them.", "values": {"formation_energy_with_its_atom_put_in_its_element_eV": null, "element_as": null, "change_of_net_moment_muB": null}, "structure": {"cell": {"a": 5.339, "b": 6.699, "c": 6.773, "alpha": 107.16, "beta": 99.28, "gamma": 104.33}, "sites": [["Fe", "2i", 0.0603, 0.6857, 0.9179], ["Fe", "2i", 0.1551, 0.0552, 0.7387], ["Fe", "2i", 0.2255, 0.402, 0.5641], ["Fe", "2i", 0.324, 0.7678, 0.3607], ["Fe", "2i", 0.4115, 0.1606, 0.1838], ["O", "1a", 0, 0, 0], ["O", "2i", 0.0809, 0.3748, 0.8282], ["O", "2i", 0.1752, 0.7235, 0.6535], ["O", "2i", 0.2567, 0.072, 0.4485], ["O", "2i", 0.3288, 0.447, 0.2904], ["O", "2i", 0.4409, 0.8397, 0.0965]], "relaxed_in": "r²SCAN+U (U = 2.5 eV on Fe)", "starting_structure": "a calculated one from the Materials Project"}, "ground_state": {"method": "r²SCAN+U", "program": "dft", "energy_above_hull_meV_per_atom": 51, "magnetic_order": "antiferromagnetic"}, "notes_on_the_results": {"notes": ["Those differ slightly, which adds to the error of any difference between the runs, and can by itself fail a check.", "Its energy isn't settled. It changes how the orbitals are filled over 5.0 Å away, so the supercell has left the crystal's state. In a supercell of 126 atoms that repeats every 10.9 Å, the calculation gave 0.46 eV for the vacancy on Fe1, against Fe's fitted energy. The vacancy is set against the supercell relaxed without it, which lies 0.13 eV under the undistorted crystal. The cell's net moment changed by 2.00 μB. A lone vacancy's energy in this crystal may be very different, so nothing here counts as a value. A learned potential (PET-OMat) finds the crystal itself ready to distort, as DFT does, so DFT started from the undistorted crystal. There was no general search for other minima, and one may be lower. Four further starting structures for DFT, on one of the sites, had a new bond between two of the vacancy's anions, or one anion moved into the empty site. One of the second kind gave the lowest form. Its lead over the other forms may include the crystal's own gain. Such a starting structure might lower another site too.", "The remaining notes are on the crystal's structure and ground state.", "Another structure of this formula, one from the Materials Project in space group P-1 too but with its atoms arranged differently, lies 9 meV per atom below the crystal.", "The lowest calculated mixture of competing phases rests on the fitted energy of Fe, with which that metal's compounds are usually off by 0.1 eV for each of its atoms, and seldom by over 0.3. Alloys and other metal-rich compounds of Fe are left out in r²SCAN+U, and one of them might lower the mixture."]}, "run_times": {"this_property": ["The learned potential PET-OMat, relaxations of a supercell with a vacancy (125 atoms, 5 defect positions): 75 s on 16 vCPUs (AMD EPYC).", "r²SCAN+U relaxation in a fixed cell, 31 runs (125 atoms, 8 k-points, spin-polarised): from 8.6 min (8 steps) to 93 min (42 steps) on 16 vCPUs (AMD EPYC), summing to 15 h.", "r²SCAN+U single point, 5 runs (spin-polarised): from 22 s (42 atoms, 24 k-points) to 52 min (126 atoms, 36 k-points) on 16 vCPUs (AMD EPYC), summing to 76 min.", "r²SCAN+U relaxation in a fixed cell, with its SCF unconverged, 2 runs (8 k-points, spin-polarised): 46 min (125 atoms) and 55 min (126 atoms) on 16 vCPUs (AMD EPYC).", "r²SCAN+U relaxation in a fixed cell (126 atoms, 8 k-points, spin-polarised, 8 steps): 10 h on 32 vCPUs (Intel Xeon).", "Together these used 615 vCPU-hours.", "Its runs, timed or not, include those on the perfect crystal, but not any shared ones behind its element's energy."]}}